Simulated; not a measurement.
{"material": "amorphous Sn₅₆Mg₂₃Zn₁₆W₅ oxide", "nominal_atomic_percent": {"Mg": 8.65, "O": 62.41, "Sn": 21.05, "W": 1.88, "Zn": 6.02}, "how_its_cells_were_made": "The learned potential PET-MAD-S 1.6 cooled 6 melts of about 100 atoms (starting temperature 3200 to 4100 K) at 70 to 89 K/ps, with its pressure corrected to DFT's, to 45% of their starting temperature, and then to 300 K in a few ps. VASP, in r²SCAN+rVV10 without spin, then relaxed each glass's atoms and volume at 0 K. Springs kept the hot anions from pairing. So fast a quench leaves more disorder than a real glass has, and the composition may really crystallise or unmix.", "cells": 6, "density": {"method": "The volume that VASP's r²SCAN+rVV10 gave after the learned potential's quench.", "known_error": "It was 4% from the measured density (root mean square) in 45 oxide glasses and dense films.", "g_per_cm3": 5.89}, "thermal_conductivity": {"method": "Calculated by the harmonic theory of Allen and Feldman, in r²SCAN+rVV10 without spin, by our plane-wave PAW DFT code. That relaxed each cell's atoms again at its volume, to 0.003 eV/Å, and found its force constants by perturbation theory, at 500 eV and Γ. They were interpolated to 4×4×4 wavevectors, with the long-ranged forces of the Born charges. A mode's diffusivity sums its couplings to the others by the heat flux, and we gave that sum's delta function a Gaussian's standard deviation of 1.1 meV, which is four spacings of the lower half of the modes. The modes have Bose–Einstein statistics, and the structure is frozen at every temperature. Anharmonicity, the long free paths of sound waves, any electrons' heat and a film's interfaces are left out.", "known_error": "It usually reads low, and it failed its check on films. For about 55 bulk oxide glasses at room temperature, it gave a median 0.8 of the measured value, and 0.65 to 1.1 for eight in ten. About a quarter of those were measured as diffusivities, which we multiplied by our own heat capacities. For 19 oxide and nitride films the median was 0.8 too, but that range was 0.5 to 1.6, and it predicted the changes between one laboratory's films no better than assuming none. In–Zn and In–Ga–Zn oxides read 0.45 to 0.75, and no oxide of Hf or Zr could be checked. Other temperatures are nearly unchecked, and the cold values can be much lower still, as Si₃N₄'s was at 100 K.", "numerical_tests": "In tests on three to fourteen oxide cells each, other k-points, a higher cutoff or HSE06 moved the value at 300 K by under 2%. Twice the atoms moved Al₂O₃'s by 2%, and SiO₂'s by −1 ± 8%. VASP's force constants, with our own sum, agreed within 3% in two cells.", "at_300_k_w_per_m_k": 0.789, "its_standard_error_over_the_cells": 0.009, "by_cell_at_300_k_w_per_m_k": {"1": 0.796, "2": 0.769, "3": 0.828, "4": 0.782, "5": 0.789, "6": 0.77}, "thermal_diffusivity_at_300_k_mm2_per_s": 0.316, "by_temperature_w_per_m_k": {"100 K": 0.417, "150 K": 0.564, "200 K": 0.667, "250 K": 0.738, "300 K": 0.789, "400 K": 0.851, "500 K": 0.885, "600 K": 0.906}}, "minimum_thermal_conductivity": {"method": "Cahill and Pohl's formula, for comparison, with the speeds of sound from Voigt's averages of VASP's r²SCAN+rVV10 elastic constants. For those a learned potential proposed how the ions follow a strain.", "known_error": "For about 75 oxides and nitrides, the value at 300 K was a median 1.0 times the measured one, and 0.7 to 1.6 for eight in ten. Such cells' Young's moduli average about a fifth under the measured ones, so the speeds are probably a tenth low.", "longitudinal_and_transverse_speeds_km_per_s": [5.26, 2.72], "at_300_k_w_per_m_k": 0.98, "at_high_temperature_w_per_m_k": 1.1}, "thermodynamics": {"method": "Our harmonic sums over the same r²SCAN+rVV10 modes of our DFT code, at constant volume.", "known_error": "They weren't checked against measurements. They leave out anharmonicity, expansion, the glass transition and the configurational entropy.", "heat_capacity_j_per_g_k": {"100 K": 0.174, "150 K": 0.263, "200 K": 0.333, "250 K": 0.385, "300 K": 0.424, "400 K": 0.473, "500 K": 0.501, "600 K": 0.517}, "vibrational_entropy_at_300_k_j_per_k_and_mole_of_atoms": 19.7, "zero_point_energy_mev_per_atom": 68.3}, "vibrations": {"method": "Our sums over the same harmonic r²SCAN+rVV10 modes and Allen–Feldman diffusivities of our DFT code, with the cells pooled. A participation ratio is 1 where all atoms share a mode's energy equally.", "known_error": "They weren't checked against measurements. In four cells of various glasses, VASP's wavenumbers agreed within about 5 cm⁻¹ (root mean square). So small a cell describes the lowest band poorly, and overstates a localised mode's participation ratio.", "columns": ["per cent of the modes", "their mean diffusivity in mm²/s", "per cent of the conductivity at 300 K", "their mean participation ratio at Γ", "per cent of the infrared intensity at Γ, by the Born charges of every cell"], "by_wavenumber_per_cm": {"0 to 100": [8.5, 0.583, 20.6, 0.24, 1.2], "100 to 200": [19.1, 0.393, 30.2, 0.34, 5.2], "200 to 300": [16.7, 0.304, 19.0, 0.4, 13.1], "300 to 400": [13.9, 0.224, 10.4, 0.32, 18.0], "400 to 500": [12.7, 0.22, 8.1, 0.28, 23.1], "500 to 600": [11.7, 0.227, 6.4, 0.24, 18.2], "600 to 700": [9.7, 0.198, 3.8, 0.19, 12.6], "700 to 800": [6.2, 0.133, 1.3, 0.1, 6.2], "800 to 900": [1.0, 0.081, 0.1, 0.04, 1.7], "900 to 1000": [0.4, 0.004, 0.0, 0.03, 0.4], "1000 to 1100": [0.1, 0.006, 0.0, 0.01, 0.1]}}, "dielectric_response": {"method": "Perturbation theory in r²SCAN+rVV10 by our DFT code, on a shifted 2×2×2 mesh, with the ions' part from the harmonic modes at Γ. One soft mode can dominate that part in a cell, so these are medians over every cell.", "known_error": "These weren't themselves checked against measurements. In 356 oxide cells both constants were a median 2% above those of a method in VASP, whose static constant erred by about 25% against measured oxides. That one was 1.6 to 1.8 times too high for five of nine films with much La or Zr, and only 0.4 to 0.6 of the four highest measured constants, those of Nb₂O₅, SrTa₂O₆, LaLuO₃ and a bismuth borate.", "electronic_dielectric_constant": 3.96, "static_dielectric_constant": 14.3, "mean_born_charges_e": {"Mg": 2.18, "O": -2.02, "Sn": 3.99, "W": 5.57, "Zn": 2.17}}, "run_times": ["r²SCAN+rVV10 relaxation, perturbation theory with a field and Allen–Feldman sums in our DFT code, 6 runs (99 to 101 atoms): 539 to 655 s each on 16 vCPUs (AMD EPYC)."]}